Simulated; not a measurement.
{"formula": "Co2(OH)3Br", "space_group": "C2/m", "property": "magnetic ordering temperature, exchange couplings and magnons", "method": {"name": "r²SCAN+U (U = 2.3 eV on Co) fit to collinear orders' energies, with a classical Monte Carlo", "program": "The DFT code and UppASD 6.0.2", "known_error": "On oxides and fluorides with a U it was mostly too low, and came within a quarter of the measured ordering temperature for 7 of 9 in our first test but only 1 of 11 in a second, where it gave 0.1 to 2 times the measured one, and it was far too high for a ferromagnetic iodide."}, "notes": ["These values belong to the calculated collinear order, which may well not be the real one, and another order would have others.", "The couplings are from the energies of collinear orders, with the relaxed crystal held. 25 runs were made, in cells of up to 36 atoms. The k-meshes have 24 to 48 points.", "The model leaves out anisotropy, which can hold a collinear order against a small gain.", "The Curie–Weiss temperature is much rougher than an ordering temperature, and can have the wrong sign where couplings compete.", "A coupling's neighbours are the number of such pairs that an atom of its first site has, on average.", "With the same couplings, quantum spins S would have mean-field and Curie–Weiss temperatures (S + 1)/S times as large as these classical ones.", "With a U the couplings and magnons may still be too strong. Classical spins order too low, which can hide that in the temperature.", "An element's sites are numbered as they come in the structure.", "The remaining notes are on the crystal's structure and ground state.", "In our tests on oxides, the gap in r²SCAN with a U missed measured ones by 0.5 eV on average, and was about as often too wide as too narrow.", "r²SCAN+U can choose the wrong magnetic order, or give one to a crystal that really has none.", "With a U, an order of the d orbitals can distort a crystal far more than it really does."], "caution": "Some of these results are doubtful; see the notes after them.", "values": {"curie_temperature_K": null, "mean_field_temperature_K": null, "curie_weiss_temperature_K": -16, "model_keeps_the_order": false, "magnon_bandwidth_meV": null, "mean_spins_with_what_they_induce_μB": {"Co1": 3.0, "Co2": 3.0, "Co3": 3.0}, "chief_couplings": [{"pair": "Co1–Co2", "distance_Å": 3.16, "neighbours": 2, "spins": "opposed", "J_meV": -0.85}, {"pair": "Co1–Co3", "distance_Å": 3.16, "neighbours": 4, "spins": "parallel", "J_meV": 0.98}, {"pair": "Co1–Co3", "distance_Å": 5.87, "neighbours": 4, "spins": "parallel", "J_meV": -0.07}, {"pair": "Co2–Co3", "distance_Å": 3.5, "neighbours": 4, "spins": "opposed", "J_meV": -1.29}, {"pair": "Co3–Co3", "distance_Å": 3.51, "neighbours": 2, "spins": "parallel", "J_meV": -1.45}, {"pair": "Co3–Co3", "distance_Å": 6.31, "neighbours": 2, "spins": "parallel", "J_meV": -0.33}, {"pair": "Co2–Co2", "distance_Å": 6.32, "neighbours": 6, "spins": "parallel", "J_meV": -0.28}, {"pair": "Co1–Co1", "distance_Å": 6.33, "neighbours": 4, "spins": "parallel", "J_meV": -0.35}]}, "structure": {"cell": {"a": 10.522, "b": 7.024, "c": 6.313, "beta": 117.56}, "sites": [["Co", "2a", 0, 0, 0], ["Co", "2c", 0, 0, 0.5], ["Co", "4e", 0.25, 0.25, 0], ["O", "4i", 0.2303, 0, 0.1526], ["O", "8j", 0.037, 0.1907, 0.7726], ["H", "4i", 0.2727, 0, 0.3249], ["H", "8j", 0.0279, 0.2978, 0.2709], ["Br", "4i", 0.2898, 0, 0.7078]], "relaxed_in": "r²SCAN+U (U = 2.3 eV on Co)", "starting_structure": "a calculated one from the Materials Cloud three-dimensional crystals database, as copied in the data set Massive Atomic Diversity"}, "ground_state": {"method": "r²SCAN+U", "program": "dft", "energy_above_hull_meV_per_atom": 0, "magnetic_order": "ferrimagnetic", "kind_of_order_is_decided_in_this_method": false}, "notes_on_the_results": {"notes": ["They are fitted to E = −Σ J e·e over pairs of unit vectors, so a positive J favours parallel spins. There are 16 couplings, out to 6.3 Å, which take in those of longer bonds. Of the couplings, 7 are too small to tell from none, and taken as none. The fit misses the energies by 0.08 meV per spin, where those energies span 4.3 meV per spin. So large a misfit could hide weak couplings that matter, so the results are rough.", "All of one atom's couplings add up to: Co1 +3.96, Co2 +5.18, Co3 +0.86 meV. In such a sum each counts as positive where it favours this order. In the model, parallel spins lie 3.4 meV per spin above this order, with the structure held.", "Cooled in UppASD, the model ends in a spiral or canted state, 0.51 meV per spin below this order. That gain is 27.1% of the cooled state's energy. In that state the Co2–Co3 pairs at 3.50 Å that are opposed in this order have a mean cosine of −0.52, and the Co3–Co3 pairs at 3.51 Å that are parallel in this order have a mean cosine of −0.41.", "In a classical Monte Carlo (UppASD) the cooled state orders at 3.0 K, against 15 K in mean field. Since that state isn't the collinear order that was calculated, neither of its temperatures is given as a value. In a ferrimagnet the Curie–Weiss temperature describes only the susceptibility far above the transition, and says little about the transition itself.", "The remaining notes are on the crystal's structure and ground state.", "The crystal's structure is within 0.1 Å of space group R-3m.", "The crystal's relaxation began in space group R-3m with 18 atoms in the primitive cell, and didn't keep that symmetry.", "The magnetic order is undecided, since the lowest states are too close to rank with confidence.", "The gap depends on the order: in r²SCAN+U and on the same k-points, another state, with opposed spins and no net moment, has a gap that is 0.24 eV wider."]}, "run_times": {"this_property": ["r²SCAN+U single point, 4 runs (18 atoms, 48 k-points, spin-polarised): 18 to 23 s each on 4 vCPUs (AMD EPYC), summing to 86 s.", "r²SCAN+U single point, 21 runs (spin-polarised): from 10 s to 36 s (both of those: 36 atoms, 24 k-points) on 16 vCPUs (AMD EPYC), summing to 7.3 min.", "UppASD, classical Heisenberg Monte Carlo temperature scan with the model's ground state (4 spins and 23 couplings per cell, supercells of some thousands of spins): 20 s on 16 vCPUs (Intel Xeon).", "Together these used 2.1 vCPU-hours."]}}